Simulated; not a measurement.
{"formula": "KMgVBr6", "space_group": "C2/c", "property": "magnetic ground state among collinear orders", "method": {"name": "r²SCAN+U+rVV10 (U = 1 eV on V)", "program": "dft", "known_error": "On oxides and halides with a U in our tests, it told rightly whether a magnet has a net moment or is an antiferromagnet in 158 of 184, missed measured ordered moments by 0.3 μB on average, and gave an order to 10 of 11 that really have none. Its competing phases and elements may have used any of our builds. Put on one zero, their energies agreed within 0.13 meV per atom in nine of ten, but about one magnetic run in fifty ended in another state."}, "notes": ["The moments are spins alone, and a site's is that within a sphere whose radius is about 0.4 of its atom's shortest bond.", "In our tests on five chlorides and bromides, the gap in r²SCAN with a U was up to 1.5 eV too narrow.", "With a U, an order of the d orbitals can distort a crystal far more than it really does."], "caution": "Some of these results are doubtful; see the notes after them.", "structure": {"cell": {"a": 6.745, "b": 11.691, "c": 14.035, "beta": 90.44}, "sites": [["K", "4a", 0, 0, 0], ["Mg", "4e", 0, 0.3335, 0.25], ["V", "4e", 0, 0.6679, 0.25], ["Br", "8f", 0.1254, 0.4944, 0.8575], ["Br", "8f", 0.1766, 0.1882, 0.8564], ["Br", "8f", 0.1924, 0.1812, 0.3558]], "relaxed_in": "r²SCAN+U+rVV10 (U = 1 eV on V)", "starting_structure": "a calculated one from the Alexandria database"}, "values": {"magnetic_order": "ferromagnetic", "kind_of_order_is_decided_in_this_method": false, "net_moment_μB_per_formula_unit": 2.0, "magnetisation_T": 0.084, "site_moments_μB": {"V": 1.85}, "list_of_orders": [{"order": "spins opposed in 2/3 of the V–V pairs at 6.75 Å and half at 8.00 Å", "energy_meV_per_magnetic_atom": -0.1}, {"order": "spins opposed in 2/3 of the V–V pairs at 6.75 Å and none at 8.00 Å", "energy_meV_per_magnetic_atom": -0.1}, {"order": "spins opposed in 2/3 of the V–V pairs at 6.75 Å and all at 8.00 Å", "energy_meV_per_magnetic_atom": -0.1}, {"order": "parallel spins", "energy_meV_per_magnetic_atom": 0}]}, "ground_state": {"method": "r²SCAN+U+rVV10", "program": "dft", "energy_above_hull_meV_per_atom": 27}, "notes_on_the_results": {"notes": ["By their coarse meshes of k-points, the list's energies can be several meV off.", "The lowest orders that were compared lie within 1 meV per magnetic atom of each other, so in this method the crystal would order only below about 10 K, if at all, unless other pairs of spins couple more strongly.", "The crystal's relaxation began in space group P-31c with 18 atoms in the primitive cell, and didn't keep that symmetry.", "The magnetic order is undecided, since the lowest states are too close to rank with confidence. One of them has opposed spins and no net moment, and the values are for another.", "This is the lowest state found from ten collinear starts. The list's distances and energies, per V, are from rougher runs with fewer k-points, on the structure relaxed from parallel spins. The differences below zero are too small for those runs to tell, and the lowest had no final run. In the rougher runs, an opposed order at −0.1 meV per V has a gap in r²SCAN+U+rVV10 that is 0.11 eV wider than parallel spins'. The list leaves out further states, from 0.0 up.", "The electrons with a U may settle in several states, and this is the lowest that a search found in this cell. The orbitals with a U have less symmetry than the starting structure, and the atoms were free to follow. A run that starts from free atoms' orbitals, with high parallel spins, ends instead in a metal. That lies 40 meV per atom above the lowest state that a search of the orbitals finds, with both on a starting guess that a learned potential had relaxed and DFT hadn't."]}}